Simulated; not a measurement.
{"formula": "Sr3GeO5", "space_group": "P4/ncc", "property": "band gap", "method": {"name": "HSE06, without phonons or spin–orbit coupling, but for the values that name the coupling", "program": "dft"}, "caution": "The crystal's structure or ground state is in some doubt; see the notes after the results.", "structure": {"origin_choice": 2, "cell": {"a": 7.073, "c": 11.117}, "sites": [["Sr", "4c", 0.25, 0.25, -0.0114], ["Sr", "8f", 0.0559, 0.9441, 0.25], ["Ge", "4b", 0.75, 0.25, 0], ["O", "4c", 0.25, 0.25, 0.2079], ["O", "16g", 0.163, 0.5755, 0.4023]], "relaxed_in": "r²SCAN", "starting_structure": "a calculated one from the Materials Project"}, "values": {"band_gap_eV": 4.63, "gap_type": "direct", "valence_top_at": "Γ", "conduction_bottom_at": "Γ", "least_direct_gap_eV": 4.63, "band_gap_with_spin_orbit_eV": 4.63}, "ground_state": {"method": "r²SCAN", "program": "dft", "energy_above_hull_meV_per_atom": 6, "band_gap_eV": 3.67, "magnetic_order": "none"}, "notes_on_the_results": {"notes": ["Spin–orbit coupling doesn't change the gap in r²SCAN on this structure, and so is taken not to change HSE06's.", "The remaining notes are on the crystal's structure and ground state.", "The crystal's relaxation moved far from the starting structure."], "on_the_method": {"known_error": "In our tests on crystals other than halides to which it gave 4 to 6 eV, HSE06 missed 14 measured band gaps by 0.4 eV on average, nearly always too narrow, and 28 edges of absorption by as much, either way."}}, "run_times": {"this_property": ["HSE06 single point with band energies (36 atoms, 18 k-points, bands at 4 k-points): 51 s on 16 vCPUs (AMD EPYC).", "r²SCAN+SOC single point with band energies (36 atoms, 16 k-points, with a search for the band edges over many further k-points): 31 s on 16 vCPUs (AMD EPYC).", "Together these used 22 vCPU-minutes.", "Of these, the runs added for a study of the band edges with spin–orbit coupling (methods run: r²SCAN+SOC) used 8.3 vCPU-minutes.", "A calculation may also rest on runs that weren't added for it."]}}